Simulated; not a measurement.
{"formula": "C10H8Br2Fe", "space_group": "P2_1", "property": "Bader charges", "method": {"name": "r²SCAN+rVV10, with Bader's analysis of the density", "program": "our DFT code", "known_error": "In our tests on over 100 crystals, our DFT code's and VASP's mean charges of an element differed by 0.01 e in the median, and by about 0.3 e at most, in perchlorates, where our DFT code's match a calculation with all the electrons."}, "notes": ["Sites are numbered by element in the order of the structure's list, and are given only where an element's atoms differ by 0.05 e or more.", "A Bader charge is not an oxidation state: in a salt it's usually smaller, and in an alloy it also counts how the atoms share the space.", "Our own script averages the atoms' charges, and gives any maximum of the density on a bond between two like atoms of a non-metal or metalloid to those atoms.", "The remaining notes are on the crystal's structure and ground state.", "In a crystal of molecules, the gap in r²SCAN+rVV10 was typically 35 to 45% narrower than by G₀W₀ in our tests."], "structure": {"cell": {"a": 6.171, "b": 9.968, "c": 7.752, "beta": 98.31}, "sites": [["Fe", "2a", 0.137, -0.0008, 0.2776], ["C", "2a", -0.0032, 0.1486, 0.1205], ["C", "2a", 0.0286, 0.3268, 0.6928], ["C", "2a", 0.0709, 0.9828, 0.5261], ["C", "2a", 0.0759, 0.0444, 0.0198], ["C", "2a", 0.1076, 0.433, 0.5952], ["C", "2a", 0.1765, 0.1992, 0.2396], ["C", "2a", 0.1985, 0.8115, 0.3713], ["C", "2a", 0.2618, 0.9074, 0.5052], ["C", "2a", 0.3052, 0.0325, 0.0774], ["C", "2a", 0.3692, 0.127, 0.2136], ["H", "2a", 0.0189, 0.484, 0.0793], ["H", "2a", 0.0641, 0.066, 0.6143], ["H", "2a", 0.1211, 0.27, 0.797], ["H", "2a", 0.1714, 0.6816, 0.8903], ["H", "2a", 0.1668, 0.2753, 0.3377], ["H", "2a", 0.2737, 0.4702, 0.613], ["H", "2a", 0.4245, 0.9199, 0.5758], ["H", "2a", 0.4683, 0.6411, 0.7161], ["Br", "2a", 0.3817, 0.6764, 0.3027], ["Br", "2a", 0.4932, 0.9154, 0.9783]], "relaxed_in": "r²SCAN+rVV10", "starting_structure": "a measured one from the Crystallography Open Database"}, "values": {"mean_charges_e": {"Fe": 0.84, "C": -0.14, "H": 0.09, "Br": -0.07}, "charges_of_unlike_sites_e": {"C1": -0.14, "C2": -0.12, "C3": -0.14, "C4": -0.12, "C5": -0.14, "C6": -0.15, "C7": -0.19, "C8": -0.12, "C9": -0.19, "C10": -0.13}, "mean_basin_volumes_Å3": {"Fe": 10.2, "C": 10.6, "H": 6.5, "Br": 33.8}}, "ground_state": {"method": "r²SCAN+rVV10", "program": "our DFT code", "energy_above_hull_meV_per_atom": 287, "magnetic_order": "none"}, "run_times": {"this_property": ["Our DFT code, r²SCAN+rVV10 single point with Bader charges (42 atoms, 80 k-points): 32 s on 16 vCPUs (Intel Xeon)."]}}